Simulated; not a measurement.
{"material": "amorphous B₅₁N₄₉ at 2.965 g/cm³", "family": "covalent amorphous films", "design": {"base": "B", "second": "N", "second_percent": 49, "third": null, "third_percent": 0, "fourth": null, "fourth_percent": 0, "packing": 82}, "method": "VASP, version 6.6.1. Learned potentials (NEP89, and with Si also a NEP fitted to PBEsol) cool six melts of 100 to 155 atoms at the design's density, with springs that keep H₂, N₂ and O₂ from forming, and with Si also keep O from bonding to C or H. Each melt is cooled at four rates, and PET-MAD anneals the lowest in energy of those with no crystallites or stacked layers, so a design can end amorphous only because it was cooled faster. r²SCAN+rVV10 (PAW, one k-point) relaxes each glass's atoms at 0 K, and gives its stresses under strains of 1.5%, in which the potential proposes how the ions follow. Directions in which it slides are pinned, which can raise a modulus and lower κ, and a cell over 1.6 times as stiff as the median is left out. On four cells, r²SCAN gives the spectrum of independent electrons, whose empty bands are raised by HSE06's shift, and a finite field gives ε∞ and the Born charges, for κ. Where those miss their sum rule by over 0.015 e an atom the field is run again, and one that stays over 0.1 is left out. The index is from that ε∞, with the spectrum's dispersion. A cell has no ε∞ where its r²SCAN gap at the field's one k-point is under 0.25 eV, or where ε∞ differs by over 1.4 times between axes, is over 20, or lies far above its own spectrum's sum. Each cell's numbers of atoms are rounded so that it has an even number of electrons. The random starts are fixed, so a design always gives the same cells, and designs a point or two apart often share some.", "check_against_measurements": {"summary": "Against measurements on deposited films, at their measured densities, this method's mean error, and its root-mean-square error in a change, were: Young's modulus 15% high and 31% (9 cases, and 4 with no value); index 31% high and 76% (10 cases, and 7 with no value); dielectric constant κ 4% low and 23% (13 cases, and 1 with no value). Over amorphous materials of all sorts, they were 1% high and 2% for 50 bond lengths, and 1% high and 13% for 53 coordination numbers. The index did no better than predicting no change. No formation energy or thermal conductivity was compared.", "properties": {"Young's modulus": {"bar": "missed, with an error in a change of 31%, against a bar of 22% and 143% for predicting no change", "least_change_taken_as_resolved": "37%"}, "dielectric constant κ": {"bar": "missed, with an error in a change of 23%, against a bar of 15% and 40% for predicting no change", "least_change_taken_as_resolved": "27%"}, "mean bond length": {"bar": "missed, with an error in a change of 2.7% among films, against a bar of 2% and 22% for predicting no change", "least_change_taken_as_resolved": "4%"}, "mean coordination number": {"bar": "missed, with an error in a change of 13% (15% among films), against a bar of 10% and 69% for predicting no change", "least_change_taken_as_resolved": "17%"}}, "failed": {"refractive index": "an error in a change of 76%, against a bar of 3.5% and 18% for predicting no change"}}, "no_result": "Too few cells gave a relaxed glass. 6 of the 6 melts ended with crystallites or stacked layers, and are left out.", "run_times": ["melt and quenches on learned NEPs in LAMMPS, and an anneal on PET-MAD-S 1.6, 6 runs (100 atoms): 6,340 to 6,532 s each on 4 vCPUs (AMD EPYC)."]}